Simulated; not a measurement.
{"formula": "BaYb2CuO5", "space_group": "Pnma", "property": "a calculation that gave no result", "of": "relaxed structure and ground state", "method": {"name": "vdW-DF3-opt2", "program": "VASP 6.6.1", "in_general": "The crystal is relaxed with density functional theory in VASP, a plane-wave PAW code, using vdW-DF3-opt2, a nonlocal van der Waals functional, with spin. DFT starts from a learned potential's guess (PET-MAD or PET-OMat) where that lies near the starting structure, and from the starting structure too where the guess goes far. A few collinear magnetic orders are tried wherever a moment survives, and the relaxation keeps the starting symmetry unless such an order lowers it. All this is at 0 K, for perfectly ordered crystals, without zero-point energy, spin–orbit coupling or a Hubbard U. VASP gives the energies, forces and stresses, and our own optimiser moves the atoms and the cell, with the stress corrected for the finite cutoff."}, "notes": ["Its times may leave out other runs that it had begun."], "structure": {"relaxed_in": null, "starting_structure": "a measured one from the Crystallography Open Database", "before_relaxation": {"space_group": "Pnma", "cell": {"a": 12.065, "b": 5.615, "c": 7.057}, "sites": [["Ba", "4c", 0.0952, 0.25, 0.0708], ["Yb", "4c", 0.2116, 0.25, 0.6176], ["Yb", "4c", 0.4262, 0.25, 0.8972], ["Cu", "4c", 0.3406, 0.25, 0.2874], ["O", "4c", 0.3989, 0.25, 0.5847], ["O", "8d", 0.0671, 0.5065, 0.6649], ["O", "8d", 0.2279, 0.0025, 0.3594]]}}, "notes_on_the_results": {"notes": ["It was stopped before it finished."]}, "run_times": {"this_calculation": ["The learned potential PET-MAD, first guess at the structure, which DFT may not use (36 atoms): 11 s on 4 vCPUs (Intel Xeon).", "VASP, vdW-DF3-opt2 single point (36 atoms, 12 k-points, spin-polarised, light settings): 95 min on 32 vCPUs (AMD EPYC).", "The learned potential PET-OMat, finite-difference Hessian to precondition DFT's relaxation (36 atoms): 14 s on 4 vCPUs (Intel Xeon).", "VASP, vdW-DF3-opt2 relaxation, unfinished (36 atoms, 48 k-points, spin-polarised): 10 h on 32 vCPUs (AMD EPYC).", "Together these used 371 vCPU-hours."]}}